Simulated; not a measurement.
{"formula": "Ag2Mo2O7", "space_group": "P-1", "property": "relaxed structure and ground state", "method": {"name": "PBEsol", "program": "dft", "in_general": "The crystal is relaxed with density functional theory in a plane-wave PAW code, using PBEsol, a GGA functional, with spin. DFT starts from a learned potential's guess (PET-MAD or PET-OMat) where that lies near the starting structure, and from the starting structure too where the guess goes far. A few collinear magnetic orders are tried wherever a moment survives, and the relaxation keeps the starting symmetry unless such an order lowers it. All this is at 0 K, for perfectly ordered crystals, without zero-point energy, spin–orbit coupling, a Hubbard U or long-range dispersion forces."}, "values": {"volume_Å3_per_atom": 13.01, "density_g_per_cm3": 6.03, "formation_energy_eV_per_atom": -1.459, "band_gap_eV": 1.52, "least_direct_gap_eV": 1.57, "magnetic_order": "none"}, "structure": {"cell": {"a": 6.043, "b": 7.51, "c": 7.572, "alpha": 112.09, "beta": 92.03, "gamma": 113.02}, "sites": [["Ag", "2i", 0.1842, 0.1933, 0.214], ["Ag", "2i", 0.2251, 0.7165, 0.5426], ["Mo", "2i", 0.2394, 0.7277, 0.0415], ["Mo", "2i", 0.3333, 0.3215, 0.7471], ["O", "2i", 0.076, 0.3759, 0.8919], ["O", "2i", 0.1301, 0.7355, 0.8262], ["O", "2i", 0.1689, 0.0488, 0.6667], ["O", "2i", 0.2583, 0.3833, 0.559], ["O", "2i", 0.3515, 0.6511, 0.2696], ["O", "2i", 0.3748, 0.9963, 0.2083], ["O", "2i", 0.4948, 0.3379, 0.0366]], "relaxed_in": "PBEsol", "starting_structure": "a measured one from the Crystallography Open Database", "before_relaxation": {"space_group": "P-1", "cell": {"a": 6.095, "b": 7.501, "c": 7.681, "alpha": 110.4, "beta": 93.3, "gamma": 113.5}, "sites": [["Ag", "2i", 0.2155, 0.2216, 0.2331], ["Ag", "2i", 0.2273, 0.7375, 0.5378], ["Mo", "2i", 0.2421, 0.7284, 0.0444], ["Mo", "2i", 0.3292, 0.3298, 0.7517], ["O", "2i", 0.0767, 0.3845, 0.8954], ["O", "2i", 0.1474, 0.7607, 0.8422], ["O", "2i", 0.1593, 0.0566, 0.6684], ["O", "2i", 0.2477, 0.4015, 0.5714], ["O", "2i", 0.3591, 0.6328, 0.2653], ["O", "2i", 0.3736, 0.9849, 0.2223], ["O", "2i", 0.4912, 0.3297, 0.03]]}}, "measured": ["Measured at an unlisted temperature: a = 6.095 Å, b = 7.501 Å, c = 7.681 Å, α = 110.40°, β = 93.30° and γ = 113.50° (Journal of the Chemical Society. Dalton Transactions, Inorganic Chemistry, page 1316, 1976; COD 4027813). The relaxed volume is 2.6% smaller. In the measured cell, the relaxed fractional coordinates put every atom within 0.22 Å of its measured place."], "notes_on_the_results": {"notes": ["Relaxed Ag₂Mo₂O₇: space group P-1, 22 atoms in the primitive cell, 13.01 Å³ per atom, 6.03 g/cm³", "Neighbours: Ag1 has 5 O at 2.19 to 2.65 Å [distorted AgO₅ square pyramid; 1 more O at 3.03 Å]. Ag2 has 6 O (2 at 2.18 to 2.21 and 4 at 2.48 to 2.72 Å, the nearest two 167° apart) and 1 Ag at 3.13 Å. Mo1 has 6 O (4 at 1.75 to 1.92 and 2 at 2.18 to 2.21 Å) [MoO₆ octahedron, uneven bonds, angles 73 to 106°]. Mo2 has 6 O at 1.73 to 2.31 Å [MoO₆ octahedron, uneven bonds, angles 72 to 107°]. O1 has 3 Mo (1 at 1.92, 1 at 2.02 and 1 at 2.21 Å). O2 has 1 Mo at 1.77 Å and 2 Ag at 2.20 and 2.21 Å. O3 has 1 Mo at 1.73 Å and 2 Ag at 2.48 and 2.65 Å. O4 has 1 Mo at 1.75 Å and 3 Ag (1 at 2.38, 1 at 2.64 and 1 at 2.72 Å). O5 has 2 Mo at 1.85 and 2.18 Å and 1 Ag at 2.18 Å. O6 has 1 Mo at 1.75 Å and 2 Ag at 2.19 and 2.57 Å. O7 has 3 Mo (1 at 1.91, 1 at 2.23 and 1 at 2.31 Å) and 1 Ag at 2.49 Å. The shortest Mo–Mo distance is 3.20 Å and Ag–Mo 3.40 Å.", "DFT ends in this structure both from the starting structure and from a learned potential's guess.", "Formation energy: −1.459 eV per atom, from fcc Ag (space group Fm-3m), bcc Mo (space group Im-3m) and O₂ molecules.", "Magnetism: no moments survive from a start with parallel spins.", "Band gap (PBEsol): 1.52 eV, indirect, from the zone-boundary point k = (0.5, 0, −0.5) to a point near k = (−0.41, 0.27, 0.48). The least direct gap is 1.57 eV, at a point near k = (−0.46, 0.13, 0.48). Here k is in the reciprocal axes of the conventional cell."]}, "run_times": {"this_calculation": ["The learned potential PET-MAD, first guess at the structure, which DFT may not use (22 atoms): 15 s on 4 vCPUs (AMD EPYC).", "PBEsol single point, 2 runs (22 atoms, 36 k-points, spin-polarised): 24 s each on 4 vCPUs (AMD EPYC).", "PBEsol single point (22 atoms, 150 k-points): 13 s on 16 vCPUs (Intel Xeon).", "PBEsol relaxation, 2 runs (22 atoms): 15 s (36 k-points, 12 steps) and 16 s (24 k-points, 8 steps) on 16 vCPUs (Intel Xeon).", "PBEsol single point with band energies, 2 runs (22 atoms, 36 k-points): 8 s (bands at 61 k-points) and 12 s (bands at 156 k-points) on 16 vCPUs (AMD EPYC).", "Together these used 21 vCPU-minutes."]}}